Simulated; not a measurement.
{"formula": "Ba3Sc4O9", "space_group": "R-3m", "property": "doping limits", "method": {"name": "r²SCAN supercells of the charged native defects, at one k-point, corrected for their size, and set against HSE06's band edges", "program": "VASP 6.6.1, with our DFT code for the band edges and the permittivity, and pydefect 0.10.1 for the correction", "known_error": "Where two crystals' limits differed by 0.75 eV or more, the one with the lower value had reached the higher measured carrier density in 26 of 26 p-type pairs, mostly against three oxides, and 36 of 47 n-type ones, and in wide gaps the limits can be too hopeful by 0.7 eV or more."}, "notes": ["The limits are from vacancies of Ba, Sc and O; interstitial Ba, Sc and O; the antisites O on Ba, O on Sc, Ba on O, Sc on O, Sc on Ba and Ba on Sc. Net charges are in brackets, with any spin. With its electrons paired, each is taken at its usual charges, or, if it has none, at growing charges of both signs, up to one that is too great for it, and beyond 4 only as far as its ions' full charges lead. Unpaired electrons are tried where one of those states has a level for them. A listed state needn't be the defect's stable one anywhere in the gap, and at a high charge may include carriers that the host traps beside it. The supercell has 64 atoms, and its images lie 10.4 Å apart. There, at one mean-value k-point, away from Γ, VASP relaxed 102 defect structures with PBEsol, and then, with r²SCAN, each defect's best at each charge that it held. A relaxation stops, often at its first step in the second functional, once it is predicted to gain under 4 meV more in the first or 8 meV in the second, and that gain is counted. One that runs out of steps may have up to 50 meV left. The size correction (after Kumagai and Oba) uses a static permittivity of 24 to 31 by axis.", "A limit is the Fermi level at which the first of these native defects costs nothing, and says nothing of whether a dopant dissolves or is shallow.", "The remaining notes are on the crystal's structure and ground state.", "The gap in r²SCAN is typically 20 to 30% too narrow, by our tests."], "structure": {"cell": {"a": 5.789, "c": 23.816}, "sites": [["Ba", "3a", 0, 0, 0], ["Ba", "6c", 0, 0, 0.4211], ["Sc", "6c", 0, 0, 0.1577], ["Sc", "6c", 0, 0, 0.2821], ["O", "9e", 0.5, 0, 0], ["O", "18h", 0.1614, 0.8386, 0.7769]], "relaxed_in": "r²SCAN", "starting_structure": "a calculated one, made by putting other elements into a structure from the Materials Project or the Crystallography Open Database and relaxing it with the learned potential PET-OMat"}, "values": {"host_band_gap_eV": 4.95, "p_type_limit_above_valence_band_eV": 0.77, "n_type_limit_below_conduction_band_eV": 0.2, "growth_for_these_limits": "the best for each doping"}, "ground_state": {"method": "r²SCAN", "program": "our DFT code", "energy_above_hull_meV_per_atom": 0, "magnetic_order": "none"}, "notes_on_the_results": {"notes": ["Aligned by the mean electrostatic potential, HSE06's valence-band top lies 0.68 eV below r²SCAN's, and its conduction-band bottom 0.35 eV above r²SCAN's, whose gap is 3.92 eV with the supercell's settings. The chemical potentials are bounded by the crystal's competing phases, calculated in our DFT code with r²SCAN at 0 K, and by O₂ at 1000 K and 1 bar, with free energies from CODATA and the NIST-JANAF tables. Any lower form of its own formula is ignored.", "p-type limit: 0.77 eV, counted from the valence-band top into the gap. With the Fermi level there, the O vacancy (2+) costs nothing. This is in the growth that favours p-type doping most, with chemical potentials, counted from the elements at 0 K, of −4.81 eV for Ba, −8.00 eV for Sc and −1.10 eV for O, in equilibrium with O₂ gas at 1000 K and 1 bar and solid BaSc₂O₄ from the Materials Project.", "In that growth, with the Fermi level at the valence-band top, the formation energies, in the order in which the donors would pin it, are −1.53 eV for the O vacancy (2+), −0.08 eV for Sc on Ba (+), −0.30 eV for Sc on O (5+), 1.73 eV for Ba on O (4+), 1.61 eV for interstitial Sc (3+), 2.88 eV for Sc on O (4+, spin 1/2), 5.19 eV for Ba on O (3+, spin 1/2), 1.73 eV for the O vacancy (+, spin 1/2), 6.05 eV for Sc on O (3+), 4.19 eV for O on Sc (2+, spin 1/2), 4.54 eV for interstitial Ba (2+), 4.99 eV for interstitial Sc (2+, spin 1/2), 9.03 eV for Ba on O (2+), 4.82 eV for O on Sc (+), 10.01 eV for Sc on O (2+, spin 1/2), 8.72 eV for interstitial Ba (+, spin 1/2), 13.08 eV for Ba on O (+, spin 1/2) and 15.05 eV for Sc on O (+). Around the O vacancy (2+), its 3 nearest Sc (at first 2.06 to 2.25 Å away) move about 0.2 Å outwards.", "n-type limit: 0.20 eV, counted from the conduction-band bottom into the gap. With the Fermi level there, the Ba vacancy (2−) costs nothing. This is in the growth that favours n-type doping most, with chemical potentials, counted from the elements at 0 K, of 0.00 eV for Ba, −0.79 eV for Sc and −5.91 eV for O, in equilibrium with elemental Ba and solid BaSc₂O₄ from the Materials Project.", "In that growth, with the Fermi level at the conduction-band bottom, the formation energies, in the order in which the acceptors would pin it, are −0.39 eV for the Ba vacancy (2−), 0.97 eV for O on Ba (4−), 0.52 eV for interstitial O (2−), 1.49 eV for O on Ba (5−, spin 1/2), 1.15 eV for the Sc vacancy (3−), 2.14 eV for O on Sc (5−), 5.07 eV for O on Sc (4−, spin 1/2), 4.22 eV for O on Ba (3−, spin 1/2), 6.17 eV for Sc on O (3−), 4.85 eV for the Sc vacancy (2−, spin 1/2), 7.29 eV for O on Sc (3−), 2.90 eV for Ba on Sc (−), 5.83 eV for Sc on O (2−, spin 1/2), 6.58 eV for O on Ba (2−), 3.65 eV for interstitial O (−, spin 1/2), 7.97 eV for Ba on O (2−), 10.62 eV for O on Sc (2−, spin 1/2), 7.39 eV for Sc on O (−), 10.37 eV for O on Ba (−, spin 1/2) and 14.29 eV for O on Sc (−). Where a defect costs more at a greater charge, by these energies it never takes that charge with the Fermi level in the gap. For Ba on O (−) there is only a rough estimate from PBEsol, by which it would pin the Fermi level later. Around the Ba vacancy (2−), its 9 nearest O (at first 2.68 to 2.94 Å away) move about 0.1 Å outwards.", "HSE06 often falls short in a gap this wide. DD-RSH-CAM, a hybrid whose exact exchange follows the crystal's screening in r²SCAN, puts the band edges 6.1 eV apart, by our DFT code and without spin–orbit coupling. In oxides that is often 0.5 eV or more too wide. With its edges in place of HSE06's, the same defects would give a p-type limit of 1.48 eV. In our tests on four oxides and nitrides, published n-type limits lay within about 0.2 eV of DD-RSH-CAM's, and three p-type ones between the two hybrids'.", "O on Ba (2+), O on Ba (+) and O on Sc (3+) are left out, since each doesn't hold that charge here, and takes electrons from the valence band or from distant atoms. Ba on O (4−), Ba on O (3−) and Ba on Sc (2−) are left out, since each doesn't hold that charge here, and gives electrons to the conduction band or to distant atoms. Whether a defect holds a charge was tested only in PBEsol or r²SCAN, so a state that is left out might be held with the Fermi level between r²SCAN's band edge and HSE06's. The n-type limit lies beyond r²SCAN's own band edge, so such a state could pin the Fermi level sooner. A hole or an electron in a wide orbital that is made of a band's own states is taken to move with that band's edge from r²SCAN to HSE06. The formation energies above include that change, which is 0.35 eV for interstitial Ba (+, spin 1/2), 0.70 eV for Sc on O (+), 0.35 eV for O on Ba (5−, spin 1/2), 0.70 eV for Ba on O (2−), 0.70 eV for Sc on O (−), 0.70 eV for Sc on O (3−) and 0.35 eV for Sc on O (2−, spin 1/2)."]}, "run_times": {"this_property": ["Our DFT code, r²SCAN single point (16 atoms, 49 k-points): 5 s on 4 vCPUs (AMD EPYC).", "Our DFT code, HSE06 single point with band energies (16 atoms, 25 k-points, bands at 4 k-points): 52 s on 16 vCPUs (AMD EPYC).", "Our DFT code, r²SCAN single point with band energies (16 atoms, 108 k-points, bands at 4 k-points): 9 s on 4 vCPUs (AMD EPYC).", "Our DFT code, r²SCAN DFPT Γ-point phonons, permittivity and Born charges with their ground state (16 atoms, 49 k-points, further k-points of its own for the field's response): 27 s on 16 vCPUs (AMD EPYC).", "pydefect, finite-size charge corrections, 140 runs: 2 to 4 s each on 4 vCPUs, summing to 5.3 min.", "Our DFT code, r²SCAN DFPT permittivity and Born charges with their ground state (16 atoms, 49 k-points, further k-points of its own for the field's response): 9 s on 16 vCPUs (AMD EPYC).", "Our DFT code, RPA@r²SCAN dielectric matrix at one q-point with its ground state (16 atoms, 4 k-points, 961 empty bands, 150 eV screening cutoff): 15 s on 16 vCPUs (AMD EPYC).", "Our DFT code, DD-RSH-CAM single point (16 atoms, 25 k-points): 34 s on 16 vCPUs (AMD EPYC).", "Our DFT code, DD-RSH-CAM's screened stand-in single point with band energies (16 atoms, 25 k-points, bands at 4 k-points): 68 s on 16 vCPUs (AMD EPYC).", "Its runs, timed or not, include those on the perfect crystal, and any on an element, but not those behind its hull of competing phases."]}}